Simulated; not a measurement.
{"formula": "RbCu2H3Se2O10", "space_group": "C2/m", "property": "Bader charges", "method": {"name": "r²SCAN+U (U = 3 eV on Cu), with Bader's analysis of the density", "program": "our DFT code", "known_error": "In our tests on over 100 crystals, our DFT code's and VASP's mean charges of an element differed by 0.01 e in the median, and by about 0.3 e at most, in perchlorates, where our DFT code's match a calculation with all the electrons."}, "notes": ["Sites are numbered by element in the order of the structure's list, and are given only where an element's atoms differ by 0.05 e or more.", "A Bader charge is not an oxidation state: in a salt it's usually smaller, and in an alloy it also counts how the atoms share the space.", "Our own script averages the atoms' charges, and gives any maximum of the density on a bond between two like atoms of a non-metal or metalloid to those atoms.", "The remaining notes are on the crystal's structure and ground state.", "In our tests on ten oxides and oxychlorides of divalent Cu, the gap in r²SCAN with a U missed measured ones by 0.4 eV on average, and was from 1.0 too narrow to 0.4 too wide.", "r²SCAN+U can choose the wrong magnetic order, or give one to a crystal that really has none."], "caution": "The crystal's structure or ground state is in some doubt; see the notes after the results.", "structure": {"cell": {"a": 9.136, "b": 6.482, "c": 8.059, "beta": 115.81}, "sites": [["Rb", "2a", 0, 0, 0], ["Cu", "4f", 0.25, 0.25, 0.5], ["H", "2c", 0, 0, 0.5], ["H", "4i", 0.1895, 0, 0.6993], ["Se", "4i", 0.4308, 0, 0.2235], ["O", "4i", 0.1486, 0, 0.566], ["O", "4i", 0.3161, 0, 0.3349], ["O", "4i", 0.3212, 0, 1.0025], ["O", "8j", 0.0465, 0.2893, 0.2826]], "relaxed_in": "r²SCAN+U (U = 3 eV on Cu)", "starting_structure": "a calculated one from the Materials Project"}, "values": {"mean_charges_e": {"Rb": 0.9, "Cu": 1.33, "H": 0.63, "Se": 2.97, "O": -1.14}, "charges_of_unlike_sites_e": {"O1": -1.19, "O2": -1.15, "O3": -1.11, "O4": -1.12}, "mean_basin_volumes_Å3": {"Rb": 23.7, "Cu": 9.3, "H": 2.1, "Se": 8.2, "O": 15.0}}, "ground_state": {"method": "r²SCAN+U", "program": "our DFT code", "energy_above_hull_meV_per_atom": 0, "magnetic_order": "ferromagnetic", "kind_of_order_is_decided_in_this_method": false}, "notes_on_the_results": {"notes": ["The remaining notes are on the crystal's structure and ground state.", "The magnetic order is undecided, since the lowest states are too close to rank with confidence.", "The gap depends on the order: in r²SCAN+U and on the same k-points, another state, with opposed spins and no net moment, has a gap that is 0.26 eV wider."]}, "run_times": {"this_property": ["Our DFT code, r²SCAN+U single point with Bader charges (18 atoms, 192 k-points, spin-polarised): 49 s on 16 vCPUs (Intel Xeon)."]}}